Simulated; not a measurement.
{"formula": "Ba2TaN3", "space_group": "C2/c", "property": "infrared spectrum", "method": {"name": "r²SCAN, from the harmonic vibrations at Γ and the Born charges", "program": "dft", "known_error": "In our tests of r²SCAN on 200 measured infrared and Raman lines of 41 crystals, half of the frequencies were within 1.6% and nine in ten within 7%, soft ones worst, but no intensity was compared with a measurement."}, "notes": ["By symmetry, the optical modes are 17Ag + 19Bg, seen in Raman spectra alone; and 16Au + 17Bu, seen in infrared spectra alone.", "Only a few kinds of bond are examined in naming a mode's motion, so it may also stretch others.", "The lines are at their harmonic, transverse frequencies. Stability away from Γ wasn't calculated. Intensities are areas, averaged over directions and for a mole of the formula as it's written. A relative one has the largest as 100, and is null where symmetry forbids the line. Brackets give the direction of the field that is absorbed. Only the main shares of the kinetic energy are given.", "The values leave out spin–orbit coupling.", "The remaining notes are on the crystal's structure and ground state.", "One of its competing phases is an azide, and r²SCAN makes azides too stable beside N₂. So an azide can seem stable though the real one would release energy by giving off N₂.", "The gap in r²SCAN is typically 20 to 30% too narrow, by our tests."], "caution": "Some of these results are doubtful; see the notes after them.", "structure": {"cell": {"a": 6.171, "b": 11.853, "c": 13.303, "beta": 91.19}, "sites": [["Ba", "8f", 0.2435, 0.1141, 0.4238], ["Ba", "8f", 0.2495, 0.1977, 0.859], ["Ta", "8f", 0.2403, 0.4972, 0.3336], ["N", "4e", 0, 0.0072, 0.25], ["N", "4e", 0, 0.5599, 0.25], ["N", "8f", 0.1911, 0.3428, 0.3713], ["N", "8f", 0.2255, 0.0903, 0.0503]], "relaxed_in": "r²SCAN", "starting_structure": "a calculated one from the Materials Project"}, "values": {"infrared_active_lines": 33, "strongest_line_cm-1": 679, "its_intensity_km_per_mol": 1755, "total_intensity_km_per_mol": 7112, "highest_polar_longitudinal_frequency_cm-1": 950, "lines": [{"frequency_cm-1": 41, "symmetry": "Bg", "relative_intensity": null, "raman_active": true, "kinetic_energy": "Ba 54%, Ta 38%"}, {"frequency_cm-1": 50, "symmetry": "Bu (⊥ b)", "relative_intensity": 0, "raman_active": false, "kinetic_energy": "Ba 77%, Ta 18%"}, {"frequency_cm-1": 52, "symmetry": "Ag", "relative_intensity": null, "raman_active": true, "kinetic_energy": "Ta 47%, Ba 43%"}, {"frequency_cm-1": 54, "symmetry": "Au (∥ b)", "relative_intensity": 0, "raman_active": false, "kinetic_energy": "Ba 83%"}, {"frequency_cm-1": 57, "symmetry": "Ag", "relative_intensity": null, "raman_active": true, "kinetic_energy": "Ba 78%"}, {"frequency_cm-1": 68, "symmetry": "Ag", "relative_intensity": null, "raman_active": true, "kinetic_energy": "Ba 85%"}, {"frequency_cm-1": 68, "symmetry": "Bg", "relative_intensity": null, "raman_active": true, "kinetic_energy": "Ba 90%"}, {"frequency_cm-1": 72, "symmetry": "Au (∥ b)", "relative_intensity": 0, "raman_active": false, "kinetic_energy": "Ba 93%"}, {"frequency_cm-1": 73, "symmetry": "Bu (⊥ b)", "relative_intensity": 3, "raman_active": false, "kinetic_energy": "Ba 86%"}, {"frequency_cm-1": 76, "symmetry": "Bg", "relative_intensity": null, "raman_active": true, "kinetic_energy": "Ba 90%"}, {"frequency_cm-1": 84, "symmetry": "Bu (⊥ b)", "relative_intensity": 3, "raman_active": false, "kinetic_energy": "Ba 76%, Ta 17%"}, {"frequency_cm-1": 92, "symmetry": "Bg", "relative_intensity": null, "raman_active": true, "kinetic_energy": "Ba 55%, Ta 40%"}, {"frequency_cm-1": 95, "symmetry": "Au (∥ b)", "relative_intensity": 0, "raman_active": false, "kinetic_energy": "Ba 81%"}, {"frequency_cm-1": 97, "symmetry": "Ag", "relative_intensity": null, "raman_active": true, "kinetic_energy": "Ba 97%"}, {"frequency_cm-1": 99, "symmetry": "Bg", "relative_intensity": null, "raman_active": true, "kinetic_energy": "Ba 90%"}, {"frequency_cm-1": 103, "symmetry": "Bu (⊥ b)", "relative_intensity": 10, "raman_active": false, "kinetic_energy": "Ba 54%, Ta 24%, N 22%"}, {"frequency_cm-1": 103, "symmetry": "Ag", "relative_intensity": null, "raman_active": true, "kinetic_energy": "Ba 89%"}, {"frequency_cm-1": 103, "symmetry": "Au (∥ b)", "relative_intensity": 0, "raman_active": false, "kinetic_energy": "Ba 90%"}, {"frequency_cm-1": 108, "symmetry": "Bg", "relative_intensity": null, "raman_active": true, "kinetic_energy": "Ba 53%, Ta 36%"}, {"frequency_cm-1": 110, "symmetry": "Bu (⊥ b)", "relative_intensity": 0, "raman_active": false, "kinetic_energy": "Ba 90%"}, {"frequency_cm-1": 110, "symmetry": "Au (∥ b)", "relative_intensity": 4, "raman_active": false, "kinetic_energy": "Ba 70%, Ta 21%"}, {"frequency_cm-1": 117, "symmetry": "Bg", "relative_intensity": null, "raman_active": true, "kinetic_energy": "Ba 72%, Ta 24%"}, {"frequency_cm-1": 119, "symmetry": "Ag", "relative_intensity": null, "raman_active": true, "kinetic_energy": "Ba 83%"}, {"frequency_cm-1": 121, "symmetry": "Au (∥ b)", "relative_intensity": 5, "raman_active": false, "kinetic_energy": "Ba 79%, Ta 16%"}, {"frequency_cm-1": 124, "symmetry": "Ag", "relative_intensity": null, "raman_active": true, "kinetic_energy": "N 43%, Ba 40%, Ta 17%"}, {"frequency_cm-1": 134, "symmetry": "Bu (⊥ b)", "relative_intensity": 5, "raman_active": false, "kinetic_energy": "Ta 43%, Ba 42%, N 15%"}, {"frequency_cm-1": 137, "symmetry": "Bg", "relative_intensity": null, "raman_active": true, "kinetic_energy": "Ba 52%, Ta 36%"}, {"frequency_cm-1": 138, "symmetry": "Ag", "relative_intensity": null, "raman_active": true, "kinetic_energy": "Ba 64%, Ta 18%, N 17%"}, {"frequency_cm-1": 139, "symmetry": "Bu (⊥ b)", "relative_intensity": 4, "raman_active": false, "kinetic_energy": "Ba 39%, Ta 38%, N 22%"}, {"frequency_cm-1": 141, "symmetry": "Au (∥ b)", "relative_intensity": 0, "raman_active": false, "kinetic_energy": "N 45%, Ta 33%, Ba 22%"}, {"frequency_cm-1": 146, "symmetry": "Bg", "relative_intensity": null, "raman_active": true, "kinetic_energy": "Ta 56%, Ba 34%"}, {"frequency_cm-1": 162, "symmetry": "Bu (⊥ b)", "relative_intensity": 5, "raman_active": false, "kinetic_energy": "N 68%, Ba 21%"}, {"frequency_cm-1": 171, "symmetry": "Ag", "relative_intensity": null, "raman_active": true, "kinetic_energy": "Ta 50%, N 37%"}, {"frequency_cm-1": 184, "symmetry": "Bg", "relative_intensity": null, "raman_active": true, "kinetic_energy": "N 87%"}, {"frequency_cm-1": 186, "symmetry": "Au (∥ b)", "relative_intensity": 0, "raman_active": false, "kinetic_energy": "N 54%, Ta 37%"}, {"frequency_cm-1": 195, "symmetry": "Au (∥ b)", "relative_intensity": 2, "raman_active": false, "kinetic_energy": "N 63%, Ta 24%"}, {"frequency_cm-1": 201, "symmetry": "Ag", "relative_intensity": null, "raman_active": true, "kinetic_energy": "Ta 54%, N 44%"}, {"frequency_cm-1": 239, "symmetry": "Au (∥ b)", "relative_intensity": 7, "raman_active": false, "kinetic_energy": "N 76%, Ta 23%"}, {"frequency_cm-1": 244, "symmetry": "Bg", "relative_intensity": null, "raman_active": true, "kinetic_energy": "N 100%"}, {"frequency_cm-1": 254, "symmetry": "Bu (⊥ b)", "relative_intensity": 2, "raman_active": false, "kinetic_energy": "N 95%"}, {"frequency_cm-1": 256, "symmetry": "Ag", "relative_intensity": null, "raman_active": true, "kinetic_energy": "N 89%"}, {"frequency_cm-1": 258, "symmetry": "Bg", "relative_intensity": null, "raman_active": true, "kinetic_energy": "N 95%"}, {"frequency_cm-1": 272, "symmetry": "Bu (⊥ b)", "relative_intensity": 2, "raman_active": false, "kinetic_energy": "N 92%"}, {"frequency_cm-1": 295, "symmetry": "Bu (⊥ b)", "relative_intensity": 21, "raman_active": false, "kinetic_energy": "N 87%"}, {"frequency_cm-1": 300, "symmetry": "Au (∥ b)", "relative_intensity": 0, "raman_active": false, "kinetic_energy": "N 56%, Ta 43%"}, {"frequency_cm-1": 314, "symmetry": "Bu (⊥ b)", "relative_intensity": 19, "raman_active": false, "kinetic_energy": "N 87%"}, {"frequency_cm-1": 323, "symmetry": "Bg", "relative_intensity": null, "raman_active": true, "kinetic_energy": "N 90%"}, {"frequency_cm-1": 324, "symmetry": "Ag", "relative_intensity": null, "raman_active": true, "kinetic_energy": "N 69%, Ta 30%"}, {"frequency_cm-1": 337, "symmetry": "Au (∥ b)", "relative_intensity": 1, "raman_active": false, "kinetic_energy": "N 96%"}, {"frequency_cm-1": 338, "symmetry": "Ag", "relative_intensity": null, "raman_active": true, "kinetic_energy": "N 95%"}, {"frequency_cm-1": 347, "symmetry": "Bg", "relative_intensity": null, "raman_active": true, "kinetic_energy": "N 94%"}, {"frequency_cm-1": 371, "symmetry": "Bg", "relative_intensity": null, "raman_active": true, "kinetic_energy": "N 98%"}, {"frequency_cm-1": 371, "symmetry": "Ag", "relative_intensity": null, "raman_active": true, "kinetic_energy": "N 95%"}, {"frequency_cm-1": 378, "symmetry": "Au (∥ b)", "relative_intensity": 4, "raman_active": false, "kinetic_energy": "N 94%"}, {"frequency_cm-1": 396, "symmetry": "Bu (⊥ b)", "relative_intensity": 0, "raman_active": false, "kinetic_energy": "N 99%"}, {"frequency_cm-1": 439, "symmetry": "Ag", "relative_intensity": null, "raman_active": true, "kinetic_energy": "N 83%, Ta 16%"}, {"frequency_cm-1": 444, "symmetry": "Au (∥ b)", "relative_intensity": 9, "raman_active": false, "kinetic_energy": "N 84%, Ta 15%"}, {"frequency_cm-1": 647, "symmetry": "Ag", "relative_intensity": null, "raman_active": true, "kinetic_energy": "N 90%", "motion": "stretches Ta–N"}, {"frequency_cm-1": 654, "symmetry": "Bg", "relative_intensity": null, "raman_active": true, "kinetic_energy": "N 90%", "motion": "stretches Ta–N"}, {"frequency_cm-1": 659, "symmetry": "Bu (⊥ b)", "relative_intensity": 2, "raman_active": false, "kinetic_energy": "N 90%", "motion": "stretches Ta–N"}, {"frequency_cm-1": 675, "symmetry": "Au (∥ b)", "relative_intensity": 91, "raman_active": false, "kinetic_energy": "N 91%", "motion": "stretches Ta–N"}, {"frequency_cm-1": 679, "symmetry": "Bu (⊥ b)", "relative_intensity": 100, "raman_active": false, "kinetic_energy": "N 92%", "motion": "stretches Ta–N"}, {"frequency_cm-1": 733, "symmetry": "Bg", "relative_intensity": null, "raman_active": true, "kinetic_energy": "N 94%", "motion": "stretches Ta–N"}, {"frequency_cm-1": 737, "symmetry": "Bu (⊥ b)", "relative_intensity": 94, "raman_active": false, "kinetic_energy": "N 95%", "motion": "stretches Ta–N"}, {"frequency_cm-1": 750, "symmetry": "Bg", "relative_intensity": null, "raman_active": true, "kinetic_energy": "N 93%", "motion": "stretches Ta–N"}, {"frequency_cm-1": 790, "symmetry": "Ag", "relative_intensity": null, "raman_active": true, "kinetic_energy": "N 97%", "motion": "stretches Ta–N"}, {"frequency_cm-1": 800, "symmetry": "Au (∥ b)", "relative_intensity": 0, "raman_active": false, "kinetic_energy": "N 96%", "motion": "stretches Ta–N"}, {"frequency_cm-1": 941, "symmetry": "Bu (⊥ b)", "relative_intensity": 9, "raman_active": false, "kinetic_energy": "N 100%", "motion": "stretches Ta–N"}, {"frequency_cm-1": 948, "symmetry": "Bg", "relative_intensity": null, "raman_active": true, "kinetic_energy": "N 99%", "motion": "stretches Ta–N"}]}, "ground_state": {"method": "r²SCAN", "program": "dft", "energy_above_hull_meV_per_atom": 0, "magnetic_order": "none"}, "notes_on_the_results": {"notes": ["The second strongest line, at 737 cm⁻¹, is 94% as strong as the strongest, so a small error could make them change places.", "The Born charges, as means over directions and each element's atoms, are 2.68 for Ba, 3.41 for Ta and −2.92 for N. A line's dipole needn't follow from the mean Born charges, since their principal values run from −6.00 to −1.13 for N."]}, "run_times": {"this_property": ["r²SCAN DFPT Γ-point phonons, permittivity and Born charges with their ground state (24 atoms, 30 k-points, further k-points of its own for the field's response): 85 s on 16 vCPUs (AMD EPYC)."]}}